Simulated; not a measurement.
{"title": "Cl₂ breaking the Si–Ge dimer bond of (*Ge)₂(*GeCl)SiCl, on Si(100)-(2×1), with one Cl on each dimer atom", "sort": "cleavage of a dimer bond", "process": "chemical etching, by neutral molecules or atoms in a vacuum, with no ions, light or solvent", "equation": "(*Ge)₂(*GeCl)SiCl + Cl₂(g) → (*Ge)₂SiCl₂ + *GeCl₂", "notation": "A star marks an atom that is bound to the rest of the solid, a dot a dangling bond, and (g) one molecule or atom in the gas.", "surface": "Si(100)-(2×1), with one Cl on each dimer atom. Ge took the place of three of the Si atoms that bind the reacting atom to the solid.", "molecules": ["Cl₂, chlorine"], "series": [{"series": "A molecule breaks one of a surface atom's bonds (the proton's relay: none; the surface: Si(100)-(2×1), with one Cl on each dimer atom; the site: 1; the bond: to *GeCl (a dimer bond); the atom's end groups: Cl; the atom's bonds to the solid: 3; the atom's replaced neighbours: 3 Ge)", "what_changes": "the etchant", "here": "Cl₂"}, {"series": "A molecule breaks one of a surface atom's bonds (the etchant: Cl₂; the proton's relay: none; the surface: Si(100)-(2×1), with one Cl on each dimer atom; the site: 1; the atom's end groups: Cl; the atom's bonds to the solid: 3; the atom's replaced neighbours: 3 Ge; the kind of bond: one to the solid)", "what_changes": "the bond", "here": "to *GeCl (a dimer bond)"}, {"series": "A molecule breaks one of a surface atom's bonds (the etchant: Cl₂; the proton's relay: none; the surface: Si(100)-(2×1), with one Cl on each dimer atom; the site: 1; the atom's end groups: Cl; the atom's bonds to the solid: 3; the kind of bond: one to the solid)", "what_changes": "the atom's replaced neighbours, and where an atom has unlike bonds the one that breaks", "here": "3 Ge, bond to *GeCl (a dimer bond)"}, {"series": "A molecule breaks one of a surface atom's bonds (the etchant: Cl₂; the proton's relay: none; the surface: Si(100)-(2×1), with one Cl on each dimer atom; the site: 1; the atom's end groups at first: Cl; the atom's replaced neighbours: 3 Ge; the kind of bond: one to the solid; the earlier steps' gas: Cl₂)", "what_changes": "the number of earlier steps on that atom, and where an atom has unlike bonds the one that breaks", "here": "0, (*Ge)₂(*GeCl)SiCl, bond to *GeCl (a dimer bond)"}, {"series": "A molecule breaks one of a surface atom's bonds (the etchant: X₂; the proton's relay: none; the surface: Si(100)-(2×1), with one X on each dimer atom; the site: 1; the bond: to *GeX (a dimer bond); the atom's end groups: X; the atom's bonds to the solid: 3; the atom's replaced neighbours: 3 Ge)", "what_changes": "the halogen X", "here": "Cl"}], "method": {"slab": "The slab was cut from the bulk crystal, with 7 atomic layers and an H-capped back. The lowest 2 layers and their H are held. For this record DFT relaxed all but the 32 held atoms of the slab's 80 (Ge₃Si₅₃H₁₆Cl₈), in a periodic cell of 10.87 by 10.87 Å at 90° (1.18 nm²) that is 27.5 Å high.", "dft": "Plane-wave PAW DFT, with a cutoff of 510 eV (around which the plane waves fade out), a 2×2 mesh of k-points shifted from Γ by 0.5 and 0.5 of a step, Gaussian smearing of 0.01 eV and a dipole correction. Each gas is one molecule in a box, at the same cutoff. Structures were converged on r²SCAN+rVV10's own forces, to 0.03 eV/Å unless a doubt says otherwise, by our optimiser, in which a learned potential only chooses the next point. Each energy is then a single point with a search for lower electronic states, magnetic ones included. The values in HSE06-D3(BJ), rev-vdW-DF2, RPBE and ωB97M-V are such single points on r²SCAN+rVV10's structures, and not those methods' own minima or saddles. RPBE has no dispersion term, so can put a state that dispersion binds, as it does a large adsorbed molecule, far too high.", "search": "Paths were searched with the potential PET-MAD (PET-MAD-S 1.6, learned from r²SCAN without spin), with D3(BJ) added. From 1 choice of reacting atoms it relaxed 97 poses with the bonds half made, tried to climb from 5 of them to saddles, and drove the bonds from 10 other starts, and found 9 paths, repeats included. One of the lowest paths was then tried in DFT. A path, or another reaction altogether, may exist. Beside those counts, a second search from 23 new starts, with another learned potential, offered DFT no further path. Paths that begin after some other reaction were refused. That was so for 1 of the first search's tries, so another reaction may come first. Products with no other broken bond were also sought from every side of the bond. In a further try DFT started again from 1 saddle of earlier searches, with the product at any like bond now counting. Of 1 start, none gave the step's new bonds with no other change, and 1 took the etchant to another atom or bond. The adsorbed complex was relaxed from a minimum that this try or an earlier search had met.", "zero_point_terms": "They are harmonic, from the vibrations of 10 atoms at and around the reacting bonds, with all the others held.", "warnings": "The optimiser's points go through the program's interface for dynamics, which can warn of a trajectory's energy whenever the search jumps to an unrelated structure. A real change of electronic state at a given structure shows against its single point, and is then listed as a doubt."}, "known_errors": ["Where 17 saddles from the same search were set against experiments, mostly for small molecules on silicon and metals, r²SCAN+rVV10's energy from the gas was off by 0.38 eV on average (70% of their mean size), and too low in 16. Against seven measured activation energies of eliminations from silanes, halodisilanes and germanes in the gas, r²SCAN+rVV10 with zero-point terms was off by 0.18 eV on average (8%), and missed our mark on the changes between like reactions (0.28 eV off, or about 100% of their mean size). On those molecules ωB97M-V (7%) and CCSD(T) (5%) met our marks. The highest step of one atom's removal didn't predict the measured activation energies of eight whole etches of Si and SiO₂, and missed our mark. Three of those, all by halogens or their atoms, had a stage for which no path to a stable product was found, and the other five were off by 0.8 eV on average (about 80%).", "In a random 44 steps with a whole barrier, a harder search from another seed moved that by a mean 0.04 eV (3%), and lowered no highest saddle by over 0.05 eV, but in two it found only a barrier 0.3 or 0.5 eV (5 or 48%) higher. Of eight with a partial or stray path, it lowered one by 1.05 eV (75% of those barriers' mean). Of 11 with no barrier, it gave a saddle in one. ", "Energies are electronic ones, extrapolated to no smearing, with no zero-point, thermal or entropy terms and no spin–orbit coupling. They hold for this slab and coverage, and the slab's size wasn't varied for this case."], "doubts": ["In this step both of the molecule's halves form new bonds. A step in which one atom is taken and the rest escapes as a radical wasn't searched, and may be easier."], "reacting_bonds": {"mechanism_searched": "The reacting Si atom gains Cl, and the Ge atom from which it parts gains Cl.", "where_the_product's_search_began": "directly", "bonds_to_form": ["Si49–Cl81", "Ge52–Cl82"], "bonds_to_break": ["Cl81–Cl82", "Si49–Ge52"]}, "outcome": "No path for this step was found, so the barrier is unknown. The search ended thus: “A fragment took another site first.” The product is the lowest that a separate search with the potential found, relaxed by DFT. That was the first search's, and a lower one was then found. But a freer search for the etchant's first reaction there, which has a record of its own, did find a path on which this bond parts.", "values": [{"quantity": "barrier", "definition": "No path was found.", "eV": null}, {"quantity": "adsorption energy", "definition": "The energy of the adsorbed complex less that of the reactants apart. It's negative where the gas binds, before it reacts. Only places near the reacting sites were searched.", "eV": {"r²SCAN+rVV10": -0.21, "HSE06-D3(BJ)": -0.21, "rev-vdW-DF2": -0.19, "RPBE": 0.12, "ωB97M-V": -0.19}, "agreement": "The slab's 4 methods with dispersion agree on the sign, and span 0.02 eV, or 10% of r²SCAN+rVV10's value. RPBE, without dispersion, has the opposite sign to r²SCAN+rVV10.", "zero_point_term_to_add_eV": {"r²SCAN+rVV10": 0.01}}, {"quantity": "reaction energy", "definition": "The energy of the surface after the step less that of the reactants apart. It's negative where the step releases energy.", "eV": {"r²SCAN+rVV10": -1.4, "HSE06-D3(BJ)": -1.3, "rev-vdW-DF2": -1.25, "RPBE": 0.19, "ωB97M-V": -1.52}, "agreement": "The slab's 4 methods with dispersion agree on the sign, and span 0.27 eV, or 19% of r²SCAN+rVV10's value. RPBE, without dispersion, has the opposite sign to r²SCAN+rVV10.", "zero_point_term_to_add_eV": {"r²SCAN+rVV10": 0.04}}, {"quantity": "reaction energy to the lowest product found", "definition": "The same equation's energy, to the lowest product of a separate search over sites and conformers, which a learned potential proposed and DFT relaxed. No path to that product was calculated. This case's series take this value. Its route or site: directly. In it Si49 is bonded to Cl81, Cl73, Cl82, Ge41 and Ge48; Ge52 is bonded to Cl76, Cl82, Si44 and Si43; Cl81 is bonded to Si49; Cl82 is bonded to Si49 and Ge52. In the lowest product Cl82 bridges Si49 and Ge52, which the equation doesn't show. r²SCAN+rVV10 chose that product, and in ωB97M-V the record's other one is lower.", "eV": {"r²SCAN+rVV10": -1.47, "HSE06-D3(BJ)": -1.34, "rev-vdW-DF2": -1.33, "RPBE": 0.01, "ωB97M-V": -1.45}, "agreement": "The slab's 4 methods with dispersion agree on the sign, and span 0.14 eV, or 10% of r²SCAN+rVV10's value."}], "states": {"about": "All of these are r²SCAN+rVV10's, unless a key names another method. An atom's number is its place in the cell, and a bonded neighbour is any atom within about 1.3 times the sum of the covalent radii, which at a saddle can be a mere contact. Energies count from the surface before the step, with any arriving gas far away. Bader's charges are left out where their basins were doubtful, and on a slab with covalent bonds between like atoms, where their signs can mislead. Löwdin's are on another scale, and are too positive by the electrons that their orbitals miss, as their mean shows. A slab's gap and edges are those of the whole thin slab at its k-points, surface states and underside included, so they aren't the material's own. Those points omit Γ, so they can overstate even the slab's gap, and serve only to compare states. Where a molecule has no bound empty level, its LUMO is a state of its box. The dipole is the whole cell's, and is positive where its positive end is on top.", "in_order": [{"state": "the surface before the step", "is": "a minimum", "lengths_Å": {"Si49–Ge52": 2.45}, "bonded_neighbours_Å": {"Si49": "Cl73 2.05, Ge48 2.38, Ge41 2.38, Ge52 2.45", "Ge52": "Cl76 2.16, Si43 2.40, Si44 2.40, Si49 2.45"}, "loewdin_charges_e": {"Si49": 0.45, "Ge52": 0.25, "mean of all atoms": 0.04}, "gap_eV": {"r²SCAN+rVV10": 1.51, "HSE06-D3(BJ)": 1.95}, "band_edges_from_the_vacuum_eV": {"r²SCAN+rVV10": {"highest_filled": -6.22, "lowest_empty": -4.71}, "HSE06-D3(BJ)": {"highest_filled": -6.55, "lowest_empty": -4.6}}, "dipole_e_Å": -0.7}, {"state": "the arriving gas", "is": "a molecule of Cl₂", "lengths_Å": {"Cl81–Cl82": 1.99}, "bonded_neighbours_Å": {"Cl81": "Cl82 1.99", "Cl82": "Cl81 1.99"}, "loewdin_charges_e": {"Cl81": 0.05, "Cl82": 0.05, "mean of all atoms": 0.05}, "homo_lumo_gap_eV": {"r²SCAN+rVV10": 3.47, "HSE06-D3(BJ)": 4.75}}, {"state": "the adsorbed complex", "is": "a minimum off the path, the lowest that was found with the gas whole, which may lie at another site", "energy_eV": -0.21, "lengths_Å": {"Cl81–Cl82": 2.0, "Cl81–Cl76": 3.1, "Cl81–Cl73": 3.57}, "bonded_neighbours_Å": {"Cl73": "Si49 2.05", "Cl76": "Ge52 2.18", "Cl81": "Cl82 2.00", "Cl82": "Cl81 2.00"}, "loewdin_charges_e": {"Cl73": -0.17, "Cl76": -0.22, "Cl81": 0.04, "Cl82": 0.02, "mean of all atoms": 0.04}, "gap_eV": {"r²SCAN+rVV10": 1.51, "HSE06-D3(BJ)": 1.95}, "dipole_e_Å": -0.77}, {"state": "the surface after the step", "is": "a minimum", "energy_eV": -1.4, "lengths_Å": {"Si49–Cl81": 2.12, "Ge52–Cl82": 2.26, "Cl81–Cl82": 2.96, "Si49–Ge52": 3.61}, "bonded_neighbours_Å": {"Si49": "Cl73 2.03, Cl81 2.12, Ge41 2.38, Ge48 2.46", "Ge52": "Cl76 2.14, Cl82 2.26, Si43 2.37, Si44 2.45", "Cl81": "Si49 2.12", "Cl82": "Ge52 2.26"}, "loewdin_charges_e": {"Si49": 0.69, "Ge52": 0.49, "Cl81": -0.18, "Cl82": -0.22, "mean of all atoms": 0.04}, "gap_eV": {"r²SCAN+rVV10": 1.53, "HSE06-D3(BJ)": 1.98}, "band_edges_from_the_vacuum_eV": {"r²SCAN+rVV10": {"highest_filled": -6.2, "lowest_empty": -4.66}, "HSE06-D3(BJ)": {"highest_filled": -6.52, "lowest_empty": -4.54}}, "dipole_e_Å": -0.68}]}, "structures": {"about": "Positions in Å of the reacting groups and the atoms that hold them, with the vacuum along +z. The minima and saddles are r²SCAN+rVV10's. The slab is periodic in its plane, so two bonded atoms may be printed a cell apart.", "the surface before the step": "Ge41 4.14 6.75 13.76; Si43 3.99 1.39 13.72; Si44 6.77 4.16 13.72; Ge48 1.40 4.01 13.76; Si49 3.20 4.95 15.01; Ge52 4.94 3.21 14.96; Cl73 2.73 5.43 16.95; Cl76 5.49 2.67 16.98", "the surface after the step": "Ge41 4.09 6.95 13.75; Si43 4.00 1.16 13.64; Si44 6.64 4.20 13.79; Ge48 1.58 4.00 13.86; Si49 2.98 5.47 15.24; Ge52 5.22 2.65 15.03; Cl73 1.52 5.96 16.57; Cl76 6.70 2.05 16.45; Cl81 4.65 5.43 16.53; Cl82 3.48 2.72 16.48"}, "run_times": ["r²SCAN+rVV10 relaxation, with the learned potential PET-MAD choosing the steps, 10 runs (80 to 82 atoms): 29 to 143 s each on 16 vCPUs (AMD EPYC, Intel Xeon).", "r²SCAN+rVV10 single point, with a search for lower electronic states, 13 runs (80 to 82 atoms): 58 to 211 s each on 16 vCPUs (AMD EPYC, Intel Xeon).", "search for the step's paths with the learned potential PET-MAD and D3(BJ), 2 runs (82 atoms): 947 to 2,478 s each on 16 vCPUs (AMD EPYC).", "starts for a second search with the learned potential PET-MAD and D3(BJ), 2 runs (82 atoms): 255 to 288 s each on 8 vCPUs (AMD EPYC).", "searches for saddles and their ends with a learned potential, and not DFT, 2 runs (82 atoms): 122 to 248 s each on one shared H100.", "r²SCAN+rVV10 relaxation of a molecule in the DFT code, with the learned potential PET-MAD choosing the steps (2 atoms): 10 s on 8 vCPUs (AMD EPYC).", "r²SCAN+rVV10 single point of a molecule in the DFT code, with a search for lower electronic states (2 atoms): 13 s on 8 vCPUs (AMD EPYC).", "r²SCAN+rVV10 search for saddles and their ends in the DFT code, with the learned potential PET-MAD choosing the steps, 2 runs (82 atoms): 1,045 to 1,109 s each on 16 vCPUs (AMD EPYC, Intel Xeon).", "search for the lowest product with the learned potential PET-MAD and D3(BJ) (82 atoms): 202 s on 16 vCPUs (AMD EPYC).", "rev-vdW-DF2 single point of a molecule in the DFT code, with a search for lower electronic states (2 atoms): 9 s on 8 vCPUs (AMD EPYC).", "RPBE single point of a molecule in the DFT code, with a search for lower electronic states (2 atoms): 5 s on 8 vCPUs (AMD EPYC).", "HSE06-D3(BJ) single point of a molecule in the DFT code, with a search for lower electronic states (2 atoms): 9 s on 8 vCPUs (AMD EPYC).", "ωB97M-V single point of a molecule in the DFT code, with a search for lower electronic states (2 atoms): 19 s on 8 vCPUs (AMD EPYC).", "rev-vdW-DF2 single point, with a search for lower electronic states, 5 runs (80 to 82 atoms): 39 to 88 s each on 16 vCPUs (AMD EPYC, Intel Xeon).", "RPBE single point, with a search for lower electronic states, 5 runs (80 to 82 atoms): 35 to 91 s each on 16 vCPUs (AMD EPYC, Intel Xeon).", "HSE06-D3(BJ) single point, with a search for lower electronic states, 3 runs (80 to 82 atoms): 13 to 15 s each on one H200.", "ωB97M-V single point, with a search for lower electronic states, 3 runs (80 to 82 atoms): 34 to 35 s each on one H200.", "r²SCAN+rVV10 force constants by finite differences in the DFT code, 8 runs (80 to 82 atoms): 322 to 582 s each on 16 vCPUs (AMD EPYC, Intel Xeon).", "r²SCAN+rVV10 force constants by finite differences in the DFT code (2 atoms): 23 s on 8 vCPUs (AMD EPYC).", "rev-vdW-DF2 single points on 3 structures in the DFT code, with a search for lower electronic states (82 atoms): 208 s on 16 vCPUs (Intel Xeon).", "RPBE single points on 3 structures in the DFT code, with a search for lower electronic states (82 atoms): 141 s on 16 vCPUs (AMD EPYC).", "HSE06-D3(BJ) single points on 3 structures in the DFT code, with a search for lower electronic states (82 atoms): 40 s on one H200.", "single points of a molecule or a capped cluster in HSE06-D3(BJ), ωB97M-V, r²SCAN+rVV10, in a triple-zeta basis, in the DFT code, 5 runs (2 to 25 atoms): 3 to 62 s each on 8 vCPUs (AMD EPYC).", "search for open lines to the bond with the learned potential PET-MAD and D3(BJ) (82 atoms): 568 s on 16 vCPUs (AMD EPYC).", "r²SCAN+rVV10 search for a direct attack in the DFT code, with the learned potential PET-MAD choosing the steps (82 atoms): 448 s on 16 vCPUs (AMD EPYC).", "search for an intact product with the learned potential PET-MAD and D3(BJ) (82 atoms): 298 s on 16 vCPUs (AMD EPYC).", "HSE06-D3(BJ) single point, with a search for lower electronic states (82 atoms): 230 s on 16 vCPUs (AMD EPYC).", "ωB97M-V single point, with a search for lower electronic states (82 atoms): 2,637 s on 16 vCPUs (Intel Xeon).", "HSE06-D3(BJ) single point, with a search for lower electronic states (82 atoms): 15 s on one H100.", "ωB97M-V single point, with a search for lower electronic states (82 atoms): 41 s on one H100."]}